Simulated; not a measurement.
{"formula": "Ga2SiTe", "space_group": "I-42d", "property": "electronic permittivity and Born charges", "method": {"name": "HSE06 perturbation theory, with the ions held, on the structure from r²SCAN+rVV10", "program": "dft", "known_error": "In our tests of HSE06 on 19 crystals without moments, the electronic permittivity was typically 2% from the measured one, and at worst 35% too low."}, "notes": ["Those differ slightly, which adds to the error of any difference between the runs, and can by itself fail a check.", "The indices and the reflectance, at normal incidence, hold well below the gap and above the vibrations, and the polarisability is by Clausius and Mossotti's relation. A single permittivity is a mean over directions, and the single index and the reflectance follow from the mean electronic permittivity. The principal indices are listed lowest first, and the birefringence is their spread.", "Tensors have x along a and y in the plane of a and b, and a Born tensor is that of the atom at its site's listed position, with a row for each direction of the field.", "The structure's stability wasn't tested in HSE06.", "The values leave out spin–orbit coupling.", "The remaining notes are on the crystal's structure and ground state.", "Without spin–orbit coupling, a narrow gap in r²SCAN+rVV10 of a compound of Sb, Te, Hg or Tl can be too wide as well as too narrow.", "With spin–orbit coupling a gap in r²SCAN+rVV10 is usually too narrow, so it needn't be nearer the real one than the gap without."], "caution": "Some of these results are doubtful; see the notes after them.", "values": {"electronic_permittivity": 11.4, "refractive_index": 3.37, "principal_refractive_indices": [3.354, 3.385, 3.385], "birefringence": 0.031, "reflectance_below_the_gap": 0.295, "electronic_polarisability_Å3_per_formula_unit": 18.9, "electronic_permittivity_tensor": [[11.5, 0, 0], [0, 11.5, 0], [0, 0, 11.2]], "born_charges_e": [{"site": "Ga", "mean": 1.89, "tensor": [[2.07, 0, 0], [0, 1.84, -0.35], [0, -0.26, 1.76]]}, {"site": "Si", "mean": -1.28, "tensor": [[-1.3, 0.03, 0], [-0.03, -1.3, 0], [0, 0, -1.25]]}, {"site": "Te", "mean": -2.5, "tensor": [[-2.62, 0.06, 0], [-0.06, -2.62, 0], [0, 0, -2.26]]}]}, "structure": {"cell": {"a": 5.882, "c": 11.786}, "sites": [["Ga", "8d", 0.2003, 0.25, 0.125], ["Si", "4a", 0, 0, 0], ["Te", "4b", 0, 0, 0.5]], "relaxed_in": "r²SCAN+rVV10", "starting_structure": "a calculated one from the Alexandria database"}, "ground_state": {"method": "r²SCAN+rVV10", "program": "dft", "energy_above_hull_meV_per_atom": 28, "magnetic_order": "none"}, "notes_on_the_results": {"notes": ["The field's k-mesh was a little too coarse. So HSE06's response is corrected by two thirds of the change that r²SCAN shows from that mesh to a converged one, since HSE06's electronic permittivity changed by about that share in our tests. Uncorrected, the mean electronic permittivity is 11.10.", "Where the gap without exact exchange is narrow or closed, as it is here, HSE06's electronic permittivity can be far off."]}, "run_times": {"this_property": ["HSE06 single point (8 atoms, 36 k-points): 14 s on 16 vCPUs (AMD EPYC).", "HSE06 DFPT permittivity and Born charges with their ground state (8 atoms, 36 k-points): 13 min on 16 vCPUs (AMD EPYC).", "HSE06 DFPT permittivity and Born charges with their ground state (8 atoms, 147 k-points): 22 min on 32 vCPUs (AMD EPYC).", "r²SCAN DFPT permittivity and Born charges with their ground state (8 atoms, 36 k-points): 74 s on 4 vCPUs (AMD EPYC).", "r²SCAN DFPT permittivity and Born charges with their ground state (8 atoms, 147 k-points): 1.7 min on 16 vCPUs (AMD EPYC).", "r²SCAN DFPT permittivity and Born charges with their ground state (8 atoms, 147 k-points, 8×8×8 k-mesh for the density and further k-points of its own for the field's response): 2.3 min on 4 vCPUs (AMD EPYC 9R45).", "Together these used 16 vCPU-hours."]}}